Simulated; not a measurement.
{"formula": "NbSe2", "space_group": "P-3m1", "property": "lattice thermal conductivity", "of": {"temperature_K": 600}, "method": {"name": "the phonons' Boltzmann equation by relaxation times, with three-phonon and isotope scattering but none by electrons, and wave-like tunnelling between branches, on forces from r²SCAN+rVV10", "program": "The DFT code and phono3py 4.13, with our own scripts for the force constants", "known_error": "In our tests near 300 K, some in PBEsol, crystals that were too anharmonic for this method or had imaginary modes came out at 0.3 to 4 times the measured value."}, "notes": ["The supercells' electrons are smeared by 0.2 eV, which weakens any anomaly that comes from the Fermi surface.", "Wavevectors q are in the reciprocal axes of the conventional cell."], "caution": "Some of these results are doubtful; see the notes after them.", "structure": {"cell": {"a": 3.486, "c": 6.28}, "sites": [["Nb", "1a", 0, 0, 0], ["Se", "2d", "1/3", "2/3", 0.2626]], "relaxed_in": "r²SCAN+rVV10", "starting_structure": "a calculated one from the Materials Project"}, "values": {"conductivity_W_per_m_K": null}, "ground_state": {"method": "r²SCAN+rVV10", "program": "dft", "energy_above_hull_meV_per_atom": 47, "magnetic_order": "none"}, "notes_on_the_results": {"notes": ["The conductivity isn't settled, since the fitted force constants give imaginary phonons, among them one of 53i cm⁻¹ at q = (0, 1/4, 1/4) (in the Brillouin zone of P-3m1), with 72% of its kinetic energy on Nb and 28% on Se. That may be the fit's error or a real instability.", "With the imaginary modes simply left out, phono3py gives 0.74 W/(m K) at 600 K, as a mean over directions, with principal values from 0.42 to 0.91. That is by relaxation times and tunnelling, and without four-phonon scattering. It may be far off, and counts as no value. In our test in DFT, five real crystals with modes of up to 110i cm⁻¹ came out at 0.3 to 1.9 times their measured conductivities.", "In r²SCAN+rVV10 the crystal has no gap, or one of under 0.1 eV. Heat that electrons carry, which is most of a good metal's, is left out, and so is their scattering of phonons. In our test, InAs, InSb and black phosphorus, whose calculated gaps are under 0.1 eV, came within 13% of their measured conductivities. Cu, TiC and θ-TaN came within 15% of the lattice's part in published calculations that have that scattering, but W was 4 times as high. Al was about 2 to 3.5 times as high as published even without it. TiN, HfN, TaC and NbC, which were checked for their high values, were 4 to 9 times as high as published lattice parts.", "A separate calculation of its harmonic spectrum, by frozen waves, found no imaginary mode at its own wavevectors.", "The remaining notes are on the crystal's structure and ground state.", "The crystal lies 47 meV per atom above another structure of this formula, a measured one (COD 1539310) in space group P6_3/mmc."]}, "run_times": {"this_property": ["Drawing of randomly displaced supercells: 1 s on 4 vCPUs (AMD EPYC).", "r²SCAN+rVV10 single point, 100 runs: from 11 s (18 atoms, 48 k-points) to 54 s (30 atoms, 72 k-points) on 16 vCPUs (AMD EPYC), summing to 33 min.", "phono3py, harmonic phonons, after a fit of force constants to given forces (3 atoms, 5,733 q-points): 6 s on 16 vCPUs (Intel Xeon).", "phono3py, phonon Boltzmann transport by relaxation times with three-phonon scattering, after a fit of force constants to given forces (3 atoms, 5,733 q-points): 4.1 min on 16 vCPUs (Intel Xeon).", "Together these used 9.9 vCPU-hours."]}}